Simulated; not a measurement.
{"formula": "CoTi3S6", "space_group": "P-31c", "property": "electric field gradients and quadrupole couplings", "method": {"name": "r²SCAN", "program": "dft", "known_error": "In our tests on 74 crystals, none a known magnet or with a U, 83 quadrupole couplings lay typically 10% from the measured ones, but small ones can be far off, and in four salts with nearly degenerate d orbitals Fe's Mössbauer splittings were mostly 1.6 to 3 times too large."}, "notes": ["The gradients are for atoms at rest. Vzz is the tensor's principal value of largest size. A coupling is the size of eQVzz/h, for the isotope's tabulated quadrupole moment Q (Stone, IAEA, INDC(NDS)-0833, 2021). A site's number counts its element's sites in the structure's order.", "The gradients are those of the magnetic state, whose order, uneven filling of the orbitals or slight distortion can give a site a gradient or an asymmetry that the structure's symmetry forbids. Where it makes a site's atoms differ, the largest is given. An NQR line leaves out the hyperfine field of that order, which would split it.", "The remaining notes are on the crystal's structure and ground state.", "Without a U, r²SCAN can turn an insulating sulfide or selenide with moments into a metal, as r²SCAN did GaV₄S₈ in our tests, though most such metals had no gap in HSE06 either.", "r²SCAN can give a metal moments that are too large, or that the real one lacks, and can choose the wrong order."], "caution": "Some of these results are doubtful; see the notes after them.", "values": {"sites": {"Co": {"Vzz_1e21_V_per_m2": 2.06, "asymmetry": 0.15, "Vzz_axis": "along c", "isotope": "59Co", "quadrupole_coupling_size_MHz": 20.9, "highest_NQR_line_MHz": 4.48}, "Ti1": {"Vzz_1e21_V_per_m2": -1.95, "asymmetry": 0.05, "isotope": "49Ti", "quadrupole_coupling_size_MHz": 11.7, "highest_NQR_line_MHz": 2.5}, "Ti2": {"Vzz_1e21_V_per_m2": -2.61, "asymmetry": 0.05, "isotope": "49Ti", "quadrupole_coupling_size_MHz": 15.6, "highest_NQR_line_MHz": 3.34}, "S": {"Vzz_1e21_V_per_m2": 2.89, "asymmetry": 0.22, "isotope": "33S", "quadrupole_coupling_size_MHz": 4.85, "highest_NQR_line_MHz": 2.44}}}, "structure": {"cell": {"a": 5.902, "c": 11.38}, "sites": [["Co", "2c", "1/3", "2/3", 0.25], ["Ti", "2b", 0, 0, 0], ["Ti", "4f", "1/3", "2/3", 0.5034], ["S", "12i", 0.0038, 0.3351, 0.1262]], "relaxed_in": "r²SCAN", "starting_structure": "a calculated one from the Open Quantum Materials Database"}, "ground_state": {"method": "r²SCAN", "program": "dft", "energy_above_hull_meV_per_atom": 0, "magnetic_order": "antiferromagnetic", "kind_of_order_is_decided_in_this_method": false}, "notes_on_the_results": {"notes": ["By Löwdin's projections, Co's d orbitals hold 7.73 electrons, and dxy + dx²−y² − (dxz + dyz)/2 − dz² is +0.09, with z along the axis of Vzz. These counts move charge from anions to cations, so they compare only between sites with like neighbours, and to about 0.03 electron. A positive imbalance makes Vzz more positive, but uneven p orbitals, which aren't counted, often outweigh it.", "At Ti1, Ti2 and S, a coarser mesh of k-points may change the gradient by up to a quarter, or by 0.04 × 10²¹ V/m² where it is small.", "The remaining notes are on the crystal's structure and ground state.", "The magnetic order is undecided, since the lowest states are too close to rank with confidence."]}, "run_times": {"this_property": ["r²SCAN single point with electric field gradients, 2 runs (40 atoms, spin-polarised): 2.5 min (90 k-points) and 2.9 min (160 k-points) on 16 vCPUs (AMD EPYC).", "r²SCAN single point (40 atoms, 162 k-points, spin-polarised): 5.0 min on 16 vCPUs (AMD EPYC).", "Together these used 2.7 vCPU-hours."]}}